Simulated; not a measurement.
{"formula": "PtO2", "space_group": "Pnnm", "property": "point defect", "of": {"defect": "interstitial H"}, "method": {"name": "r²SCAN supercell at one k-point, searched from several starting structures in PBEsol, corrected for its size, and set against HSE06's band edges", "program": "VASP 6.6.1, with our DFT code for the band edges and the permittivity, and pydefect 0.10.1 for the correction", "known_error": "Hydrogen's levels were 0.07 eV from measured ones on average in eight semiconductors; formation energies were 0.5 eV off for Schottky and Frenkel pairs, nearly all in halides, and a like calculation of neutral oxygen vacancies was 0.8 eV off."}, "notes": ["Charges from +1 to −1 were calculated, in a supercell of 78 atoms whose images lie 9.6 Å apart. There, at one mean-value k-point, away from Γ, VASP relaxed 13 defect structures with PBEsol, and then, with r²SCAN, the best at each charge that the defect held. A relaxation stops, often at its first step in the second functional, once it is predicted to gain under 4 meV more in the first or 8 meV in the second, and that gain is counted. One that runs out of steps may have up to 50 meV left. The size correction (after Kumagai and Oba) uses a static permittivity of 14.7 to 15.2 by axis.", "Only the nearest neighbours are listed, so longer bonds may be left out.", "The remaining notes are on the crystal's structure and ground state.", "The measured crystal that matches it was made under high pressure, and may be only metastable at normal pressure."], "caution": "Some of these results are doubtful; see the notes after them.", "values": {"host_band_gap_eV": 2.04, "stable_charges": [1, 0], "further_charges_may_be_stable": true, "transition_levels": [{"charges": "+1/0", "above_valence_band_eV": null, "below_conduction_band_eV": null}], "formation_energy_with_fermi_level_at_valence_band_top_eV": {"+1": -0.5, "0": null}, "formation_energy_with_fermi_level_in_mid_gap_eV": 0.52, "growth_for_these_energies": {"chemical_potentials_from_elements_at_0_K_eV": {"H": -1.17}, "in_equilibrium_with": ["solid Pt₃O₄ from the Materials Project", "solid H₂O from the Materials Project"]}}, "structure": {"cell": {"a": 4.53, "b": 4.51, "c": 3.147}, "sites": [["Pt", "2a", 0, 0, 0], ["O", "4g", 0.2621, 0.3578, 0]], "relaxed_in": "r²SCAN", "starting_structure": "a measured one from the Crystallography Open Database"}, "ground_state": {"method": "r²SCAN", "program": "our DFT code", "energy_above_hull_meV_per_atom": 0, "magnetic_order": "none"}, "notes_on_the_results": {"notes": ["Aligned by the mean electrostatic potential, HSE06's valence-band top lies 0.93 eV below r²SCAN's, and its conduction-band bottom 0.34 eV above r²SCAN's, whose gap is 0.78 eV with the supercell's settings. These values leave out spin–orbit coupling, which hardly changes the ground state's gap. Unless it is said below, a deep level stays put while those edges move, so its depth changes by that edge's shift.", "The level (+1/0) isn't settled: at a charge of 0, no state was found that holds its electron, but with a calculated band mass of 2.8 free-electron masses that would be bound too tightly for a hydrogen-like model. It isn't known whether the defect can turn negative.", "At a charge of +1, it has 2 O at 1.20 to 1.24 Å.", "By these energies the crystal can't form from O₂ at 1000 K and 1 bar (−1.10 eV for O), so the growth that needs the least of that gas is taken, whether or not it is the best. From H₂ gas at 1000 K and 1 bar, whatever else that would form, H⁺ costs −0.96 eV with the Fermi level at the valence-band top.", "These further numbers aren't settled. By r²SCAN's own states, at +1, 0 and −1, (+1/0) lies 0.53 eV inside the conduction band. A carrier in a wide orbital is counted from its band edge there, and moves with it from r²SCAN to HSE06. The energy of so spread an electron depends on the cell. At its one k-point, the perfect crystal's lowest empty level lies 0.07 eV above the conduction-band bottom.", "These numbers aren't settled, and are only for information. With the Fermi level at the valence-band top, the formation energy came out at 1.38 eV or less at a charge of 0. A bound isn't a run's energy, but that of the next charge with a weakly bound carrier added.", "With the Fermi level at the valence-band top, the formation energy is 4.23 eV at a charge of −1. By these runs that charge is never stable, and in a larger cell the defect may not keep it.", "Steam and hydrogen's other gaseous compounds are counted only as solids at 0 K, so in a crystal that hydrogen reduces easily the true formation energy is higher. With the Fermi level less than 0.50 eV above the valence-band top its energy is below zero, so it would form until it had pushed the Fermi level back.", "The remaining notes are on the crystal's structure and ground state.", "In our tests on compounds of Rh, Ir, Pd, Pt or Au with oxygen or a halogen, so narrow a gap in r²SCAN was typically 45 to 65% narrower than HSE06's, which may itself be too wide."]}, "run_times": {"this_property": ["Our DFT code, r²SCAN single point (6 atoms, 175 k-points): 6 s on 4 vCPUs (AMD EPYC).", "Our DFT code, HSE06 single point with band energies (6 atoms, 250 k-points, bands at 10 k-points): 53 s on 16 vCPUs (AMD EPYC).", "Our DFT code, r²SCAN single point with band energies (6 atoms, 441 k-points, bands at 4 k-points): 6 s on 4 vCPUs (AMD EPYC).", "Our DFT code, r²SCAN DFPT Γ-point phonons, permittivity and Born charges with their ground state (6 atoms, 350 k-points, further k-points of its own for the field's response): 16 s on 16 vCPUs (AMD EPYC).", "pydefect, finite-size charge corrections, 13 runs: 2 to 3 s each on 4 vCPUs (AMD EPYC), summing to 36 s.", "Its runs, timed or not, include those on the perfect crystal, and any on an element, but not those behind its hull of competing phases."]}}